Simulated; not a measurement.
{"formula": "C7H8N6O2S", "space_group": "P-1", "property": "spin–orbit splittings at the band edges", "method": {"name": "r²SCAN with spin–orbit coupling", "program": "dft", "known_error": "In our tests on 11 semiconductors with no atom heavier than tellurium, r²SCAN's split-off energies were typically 5% under the measured ones (in Carrier and Wei, arXiv:cond-mat/0403409), while its gaps are usually too narrow, and its spin splittings have had only one test against measurement (Sakano et al., arXiv:1205.3005)."}, "notes": ["The bands, and so the gap, were made self-consistent with spin–orbit coupling, with no atom moved.", "The crystal has an inversion, which with time reversal keeps every level twofold, so no band's spins are split.", "Coordinates of k are in the reciprocal axes of the conventional cell."], "caution": "The crystal's structure or ground state is in some doubt; see the notes after the results.", "values": {"r²SCAN_gap_without_the_coupling_eV": 1.98, "r²SCAN_gap_with_the_coupling_eV": 1.99, "valence_top_at": "near k = (0.5, 0.08, −0.25)", "conduction_bottom_at": "zone-boundary point k = (0.5, −0.5, 0.5)", "valence_spin_splitting_meV": 0, "valence_spin_splitting_coefficient_α_eV_Å": 0, "conduction_spin_splitting_meV": 0, "conduction_spin_splitting_coefficient_α_eV_Å": 0}, "structure": {"cell": {"a": 7.248, "b": 8.277, "c": 8.324, "alpha": 101.28, "beta": 95.31, "gamma": 102.84}, "sites": [["C", "2i", 0.0114, 0.2242, 0.4032], ["C", "2i", 0.1982, 0.3462, 0.4057], ["C", "2i", 0.2051, 0.5003, 0.1762], ["C", "2i", 0.256, 0.4667, 0.0205], ["C", "2i", 0.2693, 0.0038, 0.6318], ["C", "2i", 0.3044, 0.2628, 0.1253], ["C", "2i", 0.3654, 0.1107, 0.1544], ["H", "2i", 0.1507, 0.6002, 0.2446], ["H", "2i", 0.1939, 0.469, 0.4797], ["H", "2i", 0.3165, 0.3054, 0.4631], ["H", "2i", 0.2801, -0.0039, 0.0679], ["H", "2i", 0.3537, 0.0933, 0.2798], ["H", "2i", 0.4042, 0.2348, 0.7747], ["H", "2i", 0.5148, 0.1244, 0.1359], ["H", "2i", 0.4701, 0.851, 0.3834], ["O", "2i", 0.2054, 0.7037, 0.944], ["O", "2i", 0.3004, 0.5195, 0.7672], ["N", "2i", 0.1111, 0.7405, 0.5001], ["N", "2i", 0.2362, 0.3689, 0.2413], ["N", "2i", 0.2538, 0.569, 0.9033], ["N", "2i", 0.2706, 0.8684, 0.5172], ["N", "2i", 0.3161, 0.3208, 0.989], ["N", "2i", 0.4084, 0.1467, 0.6716], ["S", "2i", 0.0616, 0.9789, 0.7247]], "relaxed_in": "r²SCAN+rVV10", "starting_structure": "a measured one from the Crystallography Open Database"}, "ground_state": {"method": "r²SCAN+rVV10", "program": "dft", "energy_above_hull_meV_per_atom": 335, "magnetic_order": "none"}, "notes_on_the_results": {"notes": ["Without the coupling, neither edge is a threefold level that lies clear of the other bands, so no split-off energy is given.", "The remaining notes are on the crystal's structure and ground state.", "Its volume ends 7% smaller and its cell's a ends 7% shorter than in the measured structure from which it began. The calculation leaves out thermal and zero-point expansion.", "In our tests on crystals of molecules, so narrow a gap in r²SCAN+rVV10 was typically 25 to 40% narrower than HSE06's, which may itself be too narrow."]}, "run_times": {"this_property": ["r²SCAN single point, 2 runs (48 atoms): 7 s (24 k-points) and 17 s (96 k-points) on 16 vCPUs (AMD EPYC).", "r²SCAN single point with band energies, 2 runs (48 atoms, 24 k-points): 19 s (bands at 60 k-points) and 20 s (bands at 108 k-points) on 16 vCPUs (AMD EPYC).", "r²SCAN+SOC single point with band energies (48 atoms, 24 k-points, with a search for the band edges over many further k-points): 21 s on 16 vCPUs (AMD EPYC).", "Together these used 22 vCPU-minutes."]}}